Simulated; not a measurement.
{"formula": "Ac2MgMnS5", "space_group": "Cmc2_1", "property": "altermagnetism and spin splitting", "method": {"name": "r²SCAN", "program": "dft", "known_error": "Its classing of a given order agreed with a second analysis for all 137 antiferromagnets in our tests, so it is as sure as the calculated order and structure."}, "notes": ["The values leave out spin–orbit coupling.", "The remaining notes are on the crystal's structure and ground state.", "r²SCAN can choose the wrong magnetic order, or give one to a crystal that really has none."], "caution": "The crystal's structure or ground state is in some doubt; see the notes after the results.", "values": {"is_altermagnet": false, "largest_spin_moment_within_a_sphere_μB": 4.08, "best_other_order_less_best_altermagnet_meV_per_magnetic_atom": -51}, "structure": {"cell": {"a": 4.116, "b": 17.062, "c": 11.919}, "sites": [["Mg", "4a", 0, 0.2056, 0], ["Mn", "4a", 0, 0.4416, 0.4439], ["Ac", "4a", 0, 0.1154, 0.6753], ["Ac", "4a", 0, 0.1321, 0.291], ["S", "4a", 0, 0.0513, 0.0394], ["S", "4a", 0, 0.29, 0.6446], ["S", "4a", 0, 0.3113, 0.3501], ["S", "4a", 0, 0.3537, 0.9881], ["S", "4a", 0, 0.4976, 0.7638]], "relaxed_in": "r²SCAN", "starting_structure": "a calculated one from the Alexandria database"}, "ground_state": {"method": "r²SCAN", "program": "dft", "energy_above_hull_meV_per_atom": 2, "magnetic_order": "antiferromagnetic"}, "notes_on_the_results": {"notes": ["In the calculated order, spins are opposed in all of the Mn–Mn pairs at 4.12 Å. The real crystal's pattern can be another.", "It isn't an altermagnet, since a translation takes one spin's atoms to the other's, which makes the two spins' bands the same at every k-point. Of the orders that were searched, the best altermagnet lies 51 meV per Mn higher. That compares the best order of each sort on the structure and k-points of the search's rougher runs, and so leaves out what each gains by relaxing.", "The remaining notes are on the crystal's structure and ground state.", "Without a U, the gap in r²SCAN of a compound with moments on an open d shell can be several times too narrow."]}}